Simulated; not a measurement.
{"formula": "Na3USn2Te6", "space_group": "C2/m", "property": "magnetic ordering temperature, exchange couplings and magnons", "method": {"name": "r²SCAN+rVV10 fit to collinear orders' energies, with a classical Monte Carlo", "program": "The DFT code and UppASD 6.0.2", "known_error": "Our tests had too few crystals with such spins to give its error."}, "notes": ["These values belong to the calculated collinear order, which may well not be the real one, and another order would have others.", "The couplings are from the energies of collinear orders, with the relaxed crystal held. 10 runs were made, in cells of up to 24 atoms. The k-meshes have 30 to 32 points.", "The Curie–Weiss temperature is much rougher than an ordering temperature, and can have the wrong sign where couplings compete.", "With the same couplings, quantum spins S would have mean-field and Curie–Weiss temperatures (S + 1)/S times as large as these classical ones.", "The remaining notes are on the crystal's structure and ground state.", "A partly filled 5f shell has several states in r²SCAN, and a calculation can end in one that is up to 0.1 eV per atom above the lowest, with another gap and another ranking of the magnetic orders.", "The ground state's moments on uranium are the spins alone, without the orbital moments that spin–orbit coupling brings. The real moments on uranium, and their order, may be quite different, or they may vanish.", "r²SCAN+rVV10 can choose the wrong magnetic order, or give one to a crystal that really has none."], "caution": "Some of these results are doubtful; see the notes after them.", "structure": {"cell": {"a": 7.804, "b": 13.53, "c": 7.691, "beta": 109.81}, "sites": [["Na", "2a", 0, 0, 0], ["Na", "4g", 0, 0.3264, 0], ["U", "2d", 0, 0.5, 0.5], ["Sn", "4h", 0, 0.1652, 0.5], ["Te", "4i", 0.2597, 0, 0.734], ["Te", "8j", 0.2372, 0.3403, 0.7337]], "relaxed_in": "r²SCAN+rVV10", "starting_structure": "a calculated one from the Alexandria database"}, "values": {"neel_temperature_K": null}, "ground_state": {"method": "r²SCAN+rVV10", "program": "dft", "energy_above_hull_meV_per_atom": 9, "magnetic_order": "antiferromagnetic"}, "notes_on_the_results": {"notes": ["The fit is too poor for any of the figures below to be given as a value. Such a misfit comes from couplings of more than two spins, from orbitals that are filled differently in different orders, or from longer couplings than could be fitted.", "They are fitted to E = −Σ J e·e over pairs of unit vectors, so a positive J favours parallel spins. There are 4 couplings, out to 8.9 Å, which take in those of longer bonds. Of the couplings, 1 is too small to tell from none, and taken as none. The fit misses the energies by 1.7 meV per spin, where those energies span 20 meV per spin. The spins are U 1.0 μB, as their shares of the net moment when all are parallel. Spin–orbit coupling is left out, and the functional describes the f moments of U badly, so what follows may be far from the truth.", "The chief couplings in meV, each with the first atom's number of such neighbours and how their spins lie: U–U −1.80 (2 at 7.69 Å, opposed), −3.99 (2 at 7.81 Å, parallel), −3.85 (4 at 7.81 Å, opposed).", "All of one atom's couplings add up to: U +11.0 meV. In such a sum each counts as positive where it favours this order. In the model, parallel spins lie 19 meV per spin above this order, with the structure held.", "Cooled in UppASD, the model ends in a spiral or canted state, 2.1 meV per spin below this order. That gain is 27.9% of the cooled state's energy. In that state the U–U pairs at 7.81 Å that are parallel in this order have a mean cosine of −0.50, and the U–U pairs at 7.81 Å that are opposed in this order have a mean cosine of −0.50. The gain is under twice what the fit misses its own energies by, so it doesn't show which state is really lower.", "In a classical Monte Carlo (UppASD) the cooled state orders at 32 K, against 59 K in mean field. That state isn't the collinear order that was calculated. The Curie–Weiss temperature is −104 K for these classical spins.", "The remaining notes are on the crystal's structure and ground state.", "The ground state's band edges weren't searched for again with spin–orbit coupling, so its gap with that may be too wide.", "In r²SCAN+rVV10, a gap as narrow as this crystal's is often half the real one, or less."]}, "run_times": {"this_property": ["r²SCAN+rVV10 single point, 10 runs (24 atoms, spin-polarised): from 13 s (30 k-points) to 51 s (32 k-points) on 16 vCPUs, summing to 5.0 min.", "UppASD, classical Heisenberg Monte Carlo temperature scan with the model's ground state (2 spins and 8 couplings per cell, supercells of some thousands of spins): 29 s on 16 vCPUs (Intel Xeon).", "Together these used 87 vCPU-minutes."]}}